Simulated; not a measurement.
{"formula": "CaIrZn3", "space_group": "P4/nmm", "property": "surface energy and work function", "of": {"face": "(1 0 0)", "terminations": ["CaIrZn, with 2 Zn at 1.53 Å beneath it as cut", "2 Zn, with CaIrZn at 1.53 Å beneath it as cut"]}, "method": {"name": "r²SCAN on a slab", "program": "dft", "known_error": "In our r²SCAN tests, work functions were 0.2 eV too low on average and up to 0.7 (37 faces of 16 crystals), and five elements' mean surface energies within 21% of measurement; compounds' are untested."}, "notes": ["The surface stress is rough: in our test on one face of a metal, it went from 0.8 to 1.9 N/m with the mesh and the thickness.", "The cut breaks 19.1 Ca–Zn (3.22 to 3.35 Å), 12.7 Zn–Zn (2.67 to 3.06 Å), 6.4 Ca–Ir (3.38 Å) and 6.4 Ir–Zn (2.44 Å) bonds per nm², for the two new faces together.", "The slab's two sides differ, so its energy and stress are their means, and any pair of numbers is in the order of the terminations.", "The slab is bare and stoichiometric. A learned potential (PET-OMat) chose its cut and starting positions, from which r²SCAN relaxed it, with its middle held. A reconstruction may have been missed, and no other thickness was tried.", "The values leave out spin–orbit coupling."], "values": {"mean_surface_energy_J_per_m2": 1.01, "work_function_eV": [3.69, 4.05], "mean_tensile_surface_stress_averaged_over_directions_N_per_m": 1.3, "outer_atoms_move_out_from_slab_middle_A": [{"Ca": -0.31, "Ir": -0.22, "Zn": 0.2}, {"Zn": -0.15}]}, "structure": {"origin_choice": 2, "cell": {"a": 6.128, "c": 5.12}, "sites": [["Ca", "2a", 0.75, 0.25, 0], ["Ir", "2c", 0.25, 0.25, 0.2792], ["Zn", "2c", 0.25, 0.25, 0.804], ["Zn", "4e", 0, 0, 0.5]], "relaxed_in": "r²SCAN", "starting_structure": "a calculated one from the Open Quantum Materials Database", "slab": {"atoms": 30, "thickness_A": 18.4, "surface_cell": {"a": 5.12, "b": 6.13, "gamma": 90.0}}}, "ground_state": {"method": "r²SCAN", "program": "dft", "energy_above_hull_meV_per_atom": 40, "magnetic_order": "none"}, "notes_on_the_results": {"notes": ["Another cut of this face gives 1.02 J/m²."]}, "run_times": {"this_property": ["The learned potential PET-OMat, first guess at the structure, which DFT may not use (10 atoms): 9 s on 4 vCPUs (AMD EPYC).", "The learned potential PET-OMat, screening and relaxations of candidate slabs, 3 runs (at most 112 atoms): from 49 s (1 face) to 6.7 min (12 faces) on 16 vCPUs, summing to 8.7 min.", "r²SCAN relaxation in a fixed cell, 6 runs (cell with vacuum): from 34 s (30 atoms, 36 k-points, 5 steps) to 5.1 min (30 atoms, 40 k-points, 16 steps) on 16 vCPUs (Intel Xeon), summing to 11 min.", "r²SCAN single point, 10 runs: from 15 s (10 atoms, 1,053 k-points) to 2.5 min (30 atoms, 77 k-points, cell with vacuum) on 16 vCPUs (Intel Xeon), summing to 10 min.", "Together these used 8.1 vCPU-hours.", "These runs were for 6 cuts of its faces together."]}}